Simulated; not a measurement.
{"formula": "BaSrRu2O8", "space_group": "R-3", "property": "phonon spectrum", "method": {"name": "harmonic phonons by finite displacements in r²SCAN", "program": "Our DFT code for the forces and phonopy 4.13 for the interpolation, with our own scripts for the force constants and sums", "known_error": "In our tests of r²SCAN, 11 of 136 crystals with a measured structure had an imaginary mode, and in 7 crystals whose lowest mode was at 20i to 73i cm⁻¹, VASP's lay within 9 cm⁻¹ of it."}, "notes": ["The force constants are from frozen waves at 4 distinct wavevectors, on a superlattice that is at least 10 Å across.", "The LO–TO splitting is from Born charges and ε∞ found by perturbation theory in our DFT code with PBEsol+U, on the crystal as relaxed in PBEsol+U, with a U of 3.5 eV on Ru, so the longitudinal modes and the highest frequency are less sure than the rest.", "The zone's boundary is listed only where a wave doubles the cell.", "The dispersion's lines are in the reciprocal axes of the conventional cell, and run from Γ up to the wave that doubles the primitive cell. A point with * is interpolated, which is least sure for the lowest branches, and can make a real mode imaginary. At ζ = 0 the longitudinal modes have their shift for that direction.", "A negative frequency is an imaginary one.", "Wavevectors q are in the reciprocal axes of the conventional cell.", "The remaining notes are on the crystal's structure and ground state.", "r²SCAN can choose the wrong magnetic order, or give one to a crystal that really has none."], "caution": "Some of these results are doubtful; see the notes after them.", "values": {"has_imaginary_modes": true, "most_imaginary_frequency_cm-1": -34, "most_imaginary_at": "q = (0, 1/2, 1)", "highest_frequency_cm-1": 851, "optical_frequencies_at_gamma_cm-1": [27, 27, 92, 92, 93, 93, 93, 101, 115, 145, 145, 156, 156, 179, 197, 220, 220, 256, 259, 259, 304, 304, 308, 308, 316, 766, 766, 779, 779, 784, 797, 845, 851], "frequencies_at_zone_boundary_cm-1": {"q = (0, 1/2, 1)": [-34, 15, 47, 59, 61, 71, 80, 100, 101, 109, 112, 124, 125, 134, 151, 157, 180, 200, 219, 250, 256, 260, 263, 266, 300, 310, 313, 338, 767, 771, 787, 788, 805, 830, 845, 846], "q = (1/2, 0, 1/2)": [30, 38, 50, 54, 60, 62, 92, 93, 97, 109, 115, 116, 127, 143, 150, 164, 168, 200, 232, 234, 251, 254, 265, 273, 302, 304, 327, 330, 773, 777, 784, 788, 811, 823, 845, 846], "q = (0, 0, 3/2)": [43, 43, 55, 55, 57, 57, 60, 62, 105, 105, 120, 132, 142, 142, 148, 148, 170, 206, 234, 234, 251, 251, 306, 306, 306, 306, 307, 335, 768, 768, 777, 777, 798, 822, 845, 850]}, "dispersion_cm-1": {"(ζ, 0, 0)": {"ζ = 0": [0, 0, 0, 27, 54, 92, 93, 93, 93, 101, 109, 115, 145, 156, 156, 168, 179, 197, 220, 234, 256, 259, 259, 304, 308, 308, 316, 322, 766, 779, 779, 784, 797, 826, 845, 851], "ζ = 3/4*": [-16, 27, 35, 52, 71, 81, 86, 93, 98, 105, 109, 117, 136, 144, 150, 151, 175, 203, 233, 234, 251, 259, 271, 285, 304, 306, 323, 330, 768, 777, 777, 791, 797, 827, 845, 848], "ζ = 3/2": [-34, 15, 47, 59, 61, 71, 80, 100, 101, 109, 112, 124, 125, 134, 151, 157, 180, 200, 219, 250, 256, 260, 263, 266, 300, 310, 313, 338, 767, 771, 787, 788, 805, 830, 845, 846]}, "(ζ, ζ, 0)": {"ζ = 0": [0, 0, 0, 27, 54, 92, 93, 93, 93, 101, 109, 115, 145, 156, 156, 168, 179, 197, 220, 234, 256, 259, 259, 304, 308, 308, 316, 322, 766, 779, 779, 784, 797, 826, 845, 851], "ζ = 1/3*": [9, 19, 47, 60, 69, 74, 80, 86, 95, 105, 114, 120, 128, 137, 146, 162, 186, 191, 226, 242, 251, 260, 260, 270, 299, 307, 326, 330, 765, 774, 788, 803, 811, 812, 846, 846], "ζ = 1/2": [-34, 15, 47, 59, 61, 71, 80, 100, 101, 109, 112, 124, 125, 134, 151, 157, 180, 200, 219, 250, 256, 260, 263, 266, 300, 310, 313, 338, 767, 771, 787, 788, 805, 830, 845, 846]}, "(0, 0, ζ)": {"ζ = 0": [0, 0, 0, 27, 27, 92, 92, 93, 93, 101, 108, 125, 145, 145, 156, 156, 183, 197, 220, 220, 259, 259, 304, 304, 308, 308, 316, 323, 766, 766, 779, 779, 797, 816, 845, 851], "ζ = 3/4*": [27, 27, 33, 38, 38, 76, 76, 84, 103, 103, 118, 128, 144, 144, 152, 152, 175, 203, 226, 226, 256, 256, 305, 305, 308, 308, 310, 330, 767, 767, 778, 778, 797, 819, 845, 850], "ζ = 3/2": [43, 43, 55, 55, 57, 57, 60, 62, 105, 105, 120, 132, 142, 142, 148, 148, 170, 206, 234, 234, 251, 251, 306, 306, 306, 306, 307, 335, 768, 768, 777, 777, 798, 822, 845, 850]}}, "density_of_states": {"bin_width_cm-1": 50, "percent_of_modes": [7, 15, 17, 9, 7, 11, 10, 0, 0, 0, 0, 0, 0, 0, 0, 12, 10, 0], "percent_imaginary": 1.7}, "mean_frequency_cm-1": null, "zero_point_energy_meV_per_atom": null, "vibrational_entropy_J_per_K_mol_atoms": null, "isochoric_heat_capacity_J_per_K_mol_atoms": null}, "structure": {"cell": {"a": 5.5, "c": 22.365}, "sites": [["Ba", "3a", 0, 0, 0], ["Sr", "3b", 0, 0, 0.5], ["Ru", "6c", 0, 0, 0.2523], ["O", "6c", 0, 0, 0.3314], ["O", "18f", 0.0036, 0.3801, 0.4354]], "relaxed_in": "r²SCAN", "starting_structure": "a calculated one from the Alexandria database"}, "ground_state": {"method": "r²SCAN", "program": "our DFT code", "energy_above_hull_meV_per_atom": 78, "magnetic_order": "antiferromagnetic"}, "notes_on_the_results": {"notes": ["There are imaginary modes at 1 of the 4 wavevectors that were calculated. The lowest calculated mode is 34i cm⁻¹ at q = (0, 1/2, 1). It has 29% of its kinetic energy on Ru, 28% on Ba, 27% on Sr and 15% on O. Sr moves furthest. So the crystal would distort at 0 K, unless zero-point motion prevents it. Heat can make such a structure stable, which harmonic phonons can't show.", "The optical frequencies at Γ are without the shift of the longitudinal modes, which takes none above the highest.", "The sums over the modes don't count as values, since they need every mode to be real. With every imaginary mode, which is 1.7% of all, taken as a real one of the same size, the sums over the zone give a mean frequency of 307 cm⁻¹, a zero-point energy of 57.2 meV per atom, and at 298 K an entropy of 29.5 and a heat capacity of 19.9 J/(K·mol of atoms). The lowest gap in the spectrum runs from 207 to 219 cm⁻¹.", "The forces are those of its calculated antiferromagnetic order at 0 K.", "The remaining notes are on the crystal's structure and ground state.", "Without a U, the gap in r²SCAN of a compound with moments on an open d shell can be several times too narrow.", "The ground state leaves out spin–orbit coupling, which is strong on Ru, and can change or remove the moments, and with them the order and any gap."]}, "run_times": {"this_property": ["Our DFT code, r²SCAN single point, 60 runs (spin-polarised): from 20 s (24 atoms, 100 k-points) to 2.4 min (48 atoms, 50 k-points) on 16 vCPUs, summing to 76 min.", "Our DFT code, PBEsol+U single point, 4 runs (24 atoms, spin-polarised): from 5 s (16 k-points, light settings) to 11 s (49 k-points) on 4 vCPUs (Intel Xeon), summing to 31 s.", "Our DFT code, PBEsol+U single point (24 atoms, 98 k-points, spin-polarised): 13 s on 16 vCPUs (Intel Xeon).", "Our DFT code, PBEsol+U search for the lowest filling of the orbitals, 2 runs (24 atoms, 16 k-points, spin-polarised, light settings): 5 to 9 s each on 4 vCPUs (Intel Xeon).", "Our DFT code, PBEsol+U relaxation (24 atoms, 49 k-points, spin-polarised, 7 steps): 16 s on 16 vCPUs (Intel Xeon).", "Our DFT code, PBEsol+U single point with band energies, 2 runs (24 atoms, 98 k-points, spin-polarised): 25 s (bands at 55 k-points) and 34 s (bands at 60 k-points) on 16 vCPUs (Intel Xeon).", "Our DFT code, PBEsol+U DFPT permittivity and Born charges with their ground state (24 atoms, 98 k-points, further k-points of its own for the field's response, spin-polarised): 2.1 min on 16 vCPUs (Intel Xeon).", "phonopy, phonon spectrum and thermal properties from given force constants (12 atoms): 14 s on 4 vCPUs (Intel Xeon).", "phonopy, phonon density of states from given force constants (12 atoms): 6 s on 4 vCPUs (Intel Xeon).", "phonopy, phonon dispersion from given force constants (12 atoms): 2 s on 4 vCPUs (Intel Xeon).", "Together these used 21 vCPU-hours."]}}